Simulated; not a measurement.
{"formula": "Mg2Ag3In", "space_group": "C2/c", "property": "Bader charges", "method": {"name": "r²SCAN, with Bader's analysis of the density", "program": "our DFT code", "known_error": "In our tests on over 100 crystals, our DFT code's and VASP's mean charges of an element differed by 0.01 e in the median, and by about 0.3 e at most, in perchlorates, where our DFT code's match a calculation with all the electrons."}, "notes": ["Sites are numbered by element in the order of the structure's list, and are given only where an element's atoms differ by 0.05 e or more.", "A Bader charge is not an oxidation state: in a salt it's usually smaller, and in an alloy it also counts how the atoms share the space.", "Our own script averages the atoms' charges, and gives any maximum of the density on a bond between two like atoms of a non-metal or metalloid to those atoms.", "Electrons between the atoms, as in an electride, count as an atom's unless the density has a maximum there."], "caution": "The crystal's structure or ground state is in some doubt; see the notes after the results.", "values": {"mean_charges_e": {"Mg": 1.51, "Ag": -1.02, "In": 0.03}, "charges_of_unlike_sites_e": {"Ag1": -0.74, "Ag2": -1.16}, "mean_basin_volumes_Å3": {"Mg": 6.7, "Ag": 25.8, "In": 21.4}}, "structure": {"cell": {"a": 14.534, "b": 5.816, "c": 5.325, "beta": 93.92}, "sites": [["Mg", "8f", 0.1687, 0.1264, 0.0913], ["Ag", "4e", 0, 0.8826, 0.25], ["Ag", "8f", 0.1683, 0.3712, 0.5852], ["In", "4e", 0, 0.3741, 0.25]], "relaxed_in": "r²SCAN", "starting_structure": "a calculated one from the Alexandria database"}, "ground_state": {"method": "r²SCAN", "program": "our DFT code", "energy_above_hull_meV_per_atom": 62, "magnetic_order": "none"}, "notes_on_the_results": {"notes": ["The remaining notes are on the crystal's structure and ground state.", "Another structure of this formula, one built by analogy with a form of Y₃Mg₂In, in space group P-3m1, lies 62 meV per atom below the crystal."]}, "run_times": {"this_property": ["Our DFT code, r²SCAN single point with Bader charges (12 atoms, 448 k-points): 26 s on 16 vCPUs (Intel Xeon)."]}}